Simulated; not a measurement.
{"formula": "ThS", "space_group": "Fm-3m", "property": "relaxed structure and ground state", "method": {"name": "OFR2", "program": "VASP 6.6.1", "in_general": "The crystal is relaxed with density functional theory in VASP, a plane-wave PAW code, using OFR2, a meta-GGA functional that takes the density's Laplacian in place of the orbitals' kinetic energy, with spin. DFT starts from a learned potential's guess (PET-MAD or PET-OMat) where that lies near the starting structure, and from the starting structure too where the guess goes far. A few collinear magnetic orders are tried wherever a moment survives, and the relaxation keeps the starting symmetry unless such an order lowers it. All this is at 0 K, for perfectly ordered crystals, without zero-point energy, spin–orbit coupling, a Hubbard U or long-range dispersion forces. VASP gives the energies, forces and stresses, and our own optimiser moves the atoms and the cell, with the stress corrected for the finite cutoff. In our tests 14 of 17 magnets with up to four atoms gave a result, for 4 to 38 core-hours each, and most larger ones hadn't after three hours on 16 CPUs. Its stress missed its energy's slope by enough to move the volumes of elemental H, Mn and Fe by 4 to 5%, and its forces on Zr were noisy by up to 0.08 eV/Å. Two elements that it doesn't take here converged in it to energies that seem too low by over 0.1 eV per atom, and a compound could do the same.", "caveats": ["In our tests this functional took one or more elements, which it isn't run on, to energies that seem too low by over 0.1 eV per atom. A compound could do the same."]}, "notes": ["Thorium has no stable isotope, so this crystal is radioactive."], "values": {"volume_Å3_per_atom": 22.86, "density_g_per_cm3": 9.59, "formation_energy_eV_per_atom": -1.947, "band_gap_eV": 0.0, "magnetic_order": "none"}, "structure": {"cell": {"a": 5.676}, "sites": [["Th", "4a", 0, 0, 0], ["S", "4b", 0.5, 0.5, 0.5]], "relaxed_in": "OFR2", "starting_structure": "a measured one from the Crystallography Open Database", "before_relaxation": {"space_group": "Fm-3m", "cell": {"a": 5.671}, "sites": [["Th", "4a", 0, 0, 0], ["S", "4b", 0.5, 0.5, 0.5]]}}, "measured": ["Measured at an unlisted temperature: a = 5.671 Å (Lovell et al., Journal of Nuclear Materials 39, 303, 1971; COD 1538652). The relaxed volume is 0.3% larger."], "notes_on_the_results": {"notes": ["Relaxed ThS: space group Fm-3m, 2 atoms in the primitive cell, 22.86 Å³ per atom, 9.59 g/cm³", "Neighbours: Th has 6 S at 2.84 Å and 12 Th at 4.01 Å [ThS₆ octahedron]. S has 6 Th at 2.84 Å.", "Formation energy: −1.947 eV per atom, from fcc Th (space group Fm-3m) and orthorhombic S₈ (space group Fddd).", "Magnetism: no moments. No lower state came from starting with parallel spins. The first, coarse run had moments, which died in the relaxation.", "Band gap (OFR2): none, so it is a metal. The density of states at the Fermi level, averaged over about 0.1 eV, is 0.68 per eV per atom."]}, "run_times": {"this_calculation": ["VASP, OFR2 single point, 3 runs (2 atoms, light settings): from 39 s (1,024 k-points) to 83 s (5×5×5 k-mesh, spin-polarised) on 4 vCPUs, summing to 2.8 min.", "The learned potential PET-OMat, finite-difference Hessian to precondition DFT's relaxation, 3 runs (2 atoms): 10 to 18 s each on 4 vCPUs, summing to 40 s.", "VASP, OFR2 relaxation, 3 runs (2 atoms, 3 steps): from 3.4 min (13×13×13 k-mesh) to 24 min (1,024 k-points, spin-polarised) on 4 vCPUs (AMD EPYC), summing to 50 min.", "VASP, OFR2 single point with band energies (2 atoms, 1,024 k-points, bands at 96 k-points): 66 s on 4 vCPUs (Intel Xeon).", "Together these used 3.7 vCPU-hours."]}}